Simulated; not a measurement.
{"formula": "BaLu2Te4", "space_group": "Pnma", "property": "refractive index and optical absorption", "method": {"name": "r²SCAN+rVV10 by independent particles, moved to HSE06's gap, without excitons, local fields, phonons or spin–orbit coupling", "program": "dft", "known_error": "In our tests on 54 crystals with direct gaps over 1.2 eV, it missed the refractive index measured below the gap by 3% on average, while Abbe numbers were about a quarter too high, and absorption near the edge was often only half the measured."}, "notes": ["If p, d or f levels of Te form a band edge, spin–orbit coupling mixes them, which can brighten a weak or forbidden transition, though not one that parity forbids, and can shrink the spread between polarisations.", "The onsets share the error of HSE06's gap. In our tests on 150 semiconductors to which it gave 1 to 4 eV, HSE06 missed the measured gap by 0.3 eV on average, and was up to about 1 eV too narrow in ionic ones.", "The remaining notes are on the crystal's structure and ground state.", "Without spin–orbit coupling, a narrow gap in r²SCAN+rVV10 of a compound of Sb, Te, Hg or Tl can be too wide as well as too narrow.", "With spin–orbit coupling a gap in r²SCAN+rVV10 is usually too narrow, so it needn't be nearer the real one than the gap without."], "caution": "Some of these results are doubtful; see the notes after them.", "values": {"refractive_index_at_long_wavelengths": 2.76, "electronic_permittivity": 7.62, "refractive_index_at_589_nm": 3.13, "refractive_index_at_589_nm_by_polarisation": {"along a": 3.06, "along b": 3.19, "along c": 3.13}, "birefringence_at_long_wavelengths": 0.059, "birefringence_at_589_nm": 0.132, "abbe_number": null, "onset_of_direct_absorption_at_1_per_μm_eV": 2.21, "onset_above_band_gap_eV": 0.88, "onset_of_direct_absorption_at_10_per_μm_eV": 2.84, "direct_absorption_at_589_nm_per_μm": 0.7, "efficiency_of_an_ideal_solar_cell_0.5_μm_thick_by_direct_absorption_percent": 12.2}, "structure": {"cell": {"a": 13.57, "b": 4.386, "c": 15.948}, "sites": [["Ba", "4c", 0.238, 0.25, 0.1704], ["Lu", "4c", 0.0572, 0.25, 0.3902], ["Lu", "4c", 0.0815, 0.25, 0.9037], ["Te", "4c", 0.0907, 0.25, 0.575], ["Te", "4c", 0.2962, 0.25, 0.8438], ["Te", "4c", 0.3748, 0.25, 0.5284], ["Te", "4c", 0.4718, 0.25, 0.2843]], "relaxed_in": "r²SCAN+rVV10", "starting_structure": "a measured one from the Crystallography Open Database"}, "ground_state": {"method": "r²SCAN+rVV10", "program": "dft", "energy_above_hull_meV_per_atom": 0, "magnetic_order": "none"}, "notes_on_the_results": {"notes": ["Every transition is moved up by 0.34 eV, which makes the least direct gap 1.33 eV, as in HSE06. That is also its band gap.", "The transition across r²SCAN+rVV10's least direct gap, at Γ, is forbidden or nearly so: its Kane energy 2|p|²/m is under 0.01 eV. The first transition at that point whose mean Kane energy is 1 eV or more lies 1.38 eV higher.", "Direct absorption that is under 1 per μm, but can still matter in a thick piece, begins at the least direct gap of 1.33 eV.", "Some polarisation reaches 1 per μm at 2.15 eV, and at 2.25 eV all of them do, a spread of 0.10 eV. By axis, it is first reached at 2.21 eV along a, 2.25 eV along b and 2.15 eV along c.", "Up to 8 eV, the mean ε₂, smoothed by 0.1 eV, has a peak of 12 at 3.5 eV.", "Light of 589 nm lies above the direct gap, so the index there is the real part of a complex one, which we haven't tested and which can change fast with the wavelength. The mean index rises by 0.3698 from 656 to 486 nm, for an Abbe number of 5.8, which doesn't count, since the crystal absorbs at or near those wavelengths.", "Sunlight (AM1.5G) offers 35.2 mA/cm² above the band gap of 1.33 eV, of which a film 500 nm thick on a mirror, with no reflection at its front, absorbs 13.1. With only the radiative loss of a perfect absorber with that gap, a film's efficiency would be 12.2%.", "Spin–orbit coupling, which is left out, narrows the least direct gap by 0.26 eV, and may move the onsets by as much. The absorption at 589 nm could then be much stronger.", "The remaining notes are on the crystal's structure and ground state.", "The ground state's band edges weren't searched for again with spin–orbit coupling, so its gap with that may be too wide."]}, "run_times": {"this_property": ["HSE06 single point with band energies (28 atoms, 6 k-points, bands at 4 k-points): 38 s on 32 vCPUs (AMD EPYC).", "r²SCAN+rVV10 single point with independent-particle optics (28 atoms, 40 k-points, 222 empty bands, k·p interpolation between the k-points): 20 min on 16 vCPUs (AMD EPYC).", "r²SCAN+rVV10 single point with independent-particle optics (28 atoms, 40 k-points, 1 k-point for the optics, 106 empty bands): 18 min on 4 vCPUs (AMD EPYC 7R43).", "Together these used 7.0 vCPU-hours."]}}